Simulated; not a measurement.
{"formula": "Sr4Al6WO16", "space_group": "I-43m", "property": "electric field gradients and quadrupole couplings", "method": {"name": "r²SCAN", "program": "dft", "known_error": "In our tests on 74 crystals, 83 quadrupole couplings of various elements lay typically 10% from the measured ones, and within 25% four times in five, though small ones can be far off."}, "notes": ["The gradients are for atoms at rest. Vzz is the tensor's principal value of largest size. A coupling is the size of eQVzz/h, for the isotope's tabulated quadrupole moment Q (Stone, IAEA, INDC(NDS)-0833, 2021). A site's number counts its element's sites in the structure's order.", "Spin–orbit coupling is left out, which can move the gradients at and beside W. In our tests it moved some heavy elements' by next to nothing, and Bi's in Bi₂Se₃ by over half.", "The remaining notes are on the crystal's structure and ground state.", "In a wide-gap oxide of Ti, V, Nb, Ta, Mo or W, the gap in r²SCAN is typically 0 to 15% below the measured edge of absorption, by our tests."], "values": {"sites": {"Sr": {"Vzz_1e21_V_per_m2": 7.74, "asymmetry": 0.0, "isotope": "87Sr", "quadrupole_coupling_size_MHz": 57.1, "highest_NQR_line_MHz": 9.52}, "Al": {"Vzz_1e21_V_per_m2": 1.43, "asymmetry": 0.0, "Vzz_axis": "along ⟨100⟩", "isotope": "27Al", "quadrupole_coupling_size_MHz": 5.07, "highest_NQR_line_MHz": 1.52}, "W": {"Vzz_1e21_V_per_m2": 0.0}, "O1": {"Vzz_1e21_V_per_m2": 0.86, "asymmetry": 0.0, "isotope": "17O", "quadrupole_coupling_size_MHz": 0.532, "highest_NQR_line_MHz": 0.16}, "O2": {"Vzz_1e21_V_per_m2": 2.38, "asymmetry": 0.51, "isotope": "17O", "quadrupole_coupling_size_MHz": 1.47, "highest_NQR_line_MHz": 0.422}}}, "structure": {"cell": {"a": 9.532}, "sites": [["Sr", "8c", 0.2467, 0.2467, 0.2467], ["Al", "12d", 0.25, 0.5, 0], ["W", "2a", 0, 0, 0], ["O", "8c", 0.3927, 0.3927, 0.3927], ["O", "24g", 0.1582, 0.1582, 0.4953]], "relaxed_in": "r²SCAN", "starting_structure": "a calculated one from the Materials Project"}, "ground_state": {"method": "r²SCAN", "program": "dft", "energy_above_hull_meV_per_atom": 21, "magnetic_order": "none"}, "notes_on_the_results": {"notes": ["By Löwdin's projections, Al's p orbital along the axis of Vzz holds 0.37 electrons, and the two across it 0.42 each on average. These counts move charge from anions to cations, so they compare only between sites with like neighbours, and to about 0.03 electron. So small an imbalance says little about the gradient."]}, "run_times": {"this_property": ["r²SCAN single point with electric field gradients (27 atoms, 5×5×5 k-mesh): 12 s on 4 vCPUs (AMD EPYC).", "r²SCAN single point (27 atoms, 5×5×5 k-mesh): 20 s on 4 vCPUs (AMD EPYC).", "Together these used 2.1 vCPU-minutes."]}}